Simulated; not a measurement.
{"material": "amorphous SiO₂/largely crystalline HfO₂ with an oxide layer of Ra", "family": "dipole layers between amorphous silica and largely crystalline hafnia", "design": {"dopant": "Ra", "codopant": null, "share": 50}, "added_cations_1e14_per_cm2": {"Ra": 7.26}, "method": "Learned potentials made this structure. NEP89 quenched the two films, and PET-MAD relaxed them, and then, with every mass set to 25 u, melted the middle of the stack at 5000 K, held it at 3200 K for 4.5 ps, cooled it to 1400 K in 9 ps and then to 100 K, and relaxed it. r²SCAN at 500 eV (PAW, Γ point, dipole correction) then relaxed it for up to 12 steps, towards 0.12 eV/Å. Atoms tagged 0 stayed where the potentials put them, and those tagged 2 moved as one body. The undoped stacks' and crystalline oxides' values were calculated beforehand in the DFT code, with the same PAW files. A threshold shift is the vacuum step of a blank, which is the same stack with a layer of HfO₂, less this stack's.", "check_against_measurements": "This method missed its check: for six elements, differences between mean shifts were 0.32 V off, where 0.25 was allowed and predicting no change gives 0.44. That supports a large change's direction, and not its size. The other quantities are unchecked. No measured shift was compared for Ra.", "limits": "There is no silicon channel, gate metal or fixed charge, and the layer was put at the interface by hand. The potentials have no explicit long-range electrostatics. PET-MAD's energies favour large dipoles more than r²SCAN's do, so it probably exaggerates differences between layers. The slab's free faces can set its gap. The melt's height is fixed by an assumed volume for each oxide, which the added thickness mostly repeats.", "note": "This is one small glass. Its step scatters from glass to glass by 0.6 to 1.2 V, depending on the layer, so only the mean of many is a prediction. A state's shares are as the DFT code divides it among the atoms, and another division would give other shares.", "zero_of_the_shifts": "The blank only adds HfO₂ to HfO₂, which should shift nothing, yet its vacuum step lies 0.26 ± 0.05 V from that of the stack with no layer, for an unknown cause. So the zero of these shifts is unsure by about that much, and those from the blank were mostly more negative than the measured ones.", "threshold_shift_of_all_cells_V": {"mean": -1.057, "standard_error": 0.083, "cells": 127, "mean_from_the_stack_with_no_layer": -0.793}, "r2SCAN": {"vacuum_step_hafnia_less_silica_eV": -0.912, "slab_gap_eV": 3.741, "highest_filled_state_shares": {"O": 0.88, "Si": 0.0, "Hf": 0.0, "Ra": 0.12}, "lowest_empty_state_shares": {"O": 0.6, "Si": 0.06, "Hf": 0.05, "Ra": 0.3}, "threshold_shift_V": -0.783, "largest_force_left_eV_per_angstrom": 0.102, "dopants": {"Ra": {"effective_coordination_number": 5.67, "oxygen_bond_angstrom": 2.792, "share_of_its_oxygens_on_Si": 0.44, "share_of_its_oxygens_on_Hf": 0.61}}, "Si_O_Si_bridges": 44, "oxygens_on_one_Si": 10, "O_O_bonds": 0}, "structure_from_the_learned_potentials": {"cell_angstrom": [10.5, 10.5, 30.0], "elements": "O O O O O Si Si O O O O O O O Si O O Si O O O Si Si Si Si O O Si O O O Si O Si O O O O O O O Si O O O Si O Si O O Si Si O O Si O Si O O Si Si O O O Si O Si O O Si O Si O O O O Hf Hf O Hf Hf O O O O O O O O Hf O O Hf Hf O Hf O Hf Hf O O O Hf O Hf Hf O Hf O Hf O O O O Hf O Hf Hf O Hf O Hf O Hf O O O O O O O O O O O O O O O Hf Hf Hf O O Ra Ra O O Ra Ra O O Ra Ra Ra O Ra O O O", "tags": "0001000011000001111000010111010011111001001001101011111011010011100111102112122122111112222121222111112112221121221212221112111222121122212121121111111111111111", "positions_angstrom": [[8.595, 2.858, 5.21], [7.49, 2.323, 7.52], [4.572, 2.184, 7.805], [6.053, 4.576, 10.79], [8.938, 7.068, 8.462], [7.246, 3.088, 6.111], [4.482, 1.883, 6.216], [7.182, 4.684, 6.394], [7.568, 2.939, 12.12], [4.81, 10.467, 9.437], [0.291, 10.341, 7.875], [3.583, 8.041, 5.758], [9.866, 8.601, 6.169], [5.073, 6.066, 6.322], [10.054, 2.414, 5.812], [10.123, 4.658, 11.946], [0.283, 7.13, 11.423], [4.718, 1.566, 9.283], [1.491, 2.557, 11.965], [5.875, 2.416, 5.532], [7.478, 7.368, 6.36], [3.532, 6.531, 6.362], [8.811, 2.454, 8.442], [2.454, 6.355, 16.409], [6.568, 6.095, 6.897], [8.31, 3.509, 9.596], [2.482, 9.706, 10.659], [2.951, 2.143, 11.587], [2.935, 6.519, 7.883], [3.476, 4.87, 9.865], [10.207, 0.818, 5.474], [3.209, 9.513, 6.346], [3.995, 3.412, 12.062], [10.184, 8.616, 11.589], [9.883, 9.352, 10.194], [3.358, 0.753, 12.392], [9.072, 1.156, 9.391], [2.65, 5.409, 5.549], [6.499, 6.269, 8.518], [3.35, 2.022, 10.028], [4.184, 0.282, 5.97], [2.167, 3.931, 6.09], [0.893, 5.49, 9.604], [8.343, 9.506, 7.987], [10.048, 2.59, 7.422], [7.706, 6.851, 9.471], [6.03, 2.133, 10.028], [9.527, 10.202, 8.884], [8.573, 5.96, 10.532], [0.786, 3.398, 5.386], [4.458, 4.674, 11.114], [2.43, 9.77, 12.47], [6.031, 7.834, 12.396], [4.337, 8.012, 10.183], [10.229, 5.712, 10.765], [2.064, 4.099, 7.724], [3.604, 9.37, 9.535], [0.735, 9.513, 12.423], [1.741, 9.798, 5.75], [7.054, 3.216, 10.637], [8.673, 8.107, 7.193], [3.147, 9.31, 7.948], [6.9, 10.312, 12.149], [4.28, 6.027, 12.021], [4.514, 7.634, 11.754], [3.262, 2.797, 5.685], [2.335, 5.307, 8.795], [7.228, 8.196, 10.231], [3.463, 8.456, 12.66], [7.224, 8.833, 11.752], [8.733, 8.445, 12.36], [0.245, 10.005, 6.285], [4.048, 2.819, 24.723], [2.254, 9.977, 14.204], [1.964, 7.806, 17.412], [1.606, 2.819, 24.784], [9.35, 1.144, 20.642], [2.755, 4.568, 24.358], [9.256, 8.068, 22.769], [1.235, 9.073, 15.69], [0.167, 6.317, 23.259], [9.296, 9.823, 24.72], [5.305, 6.387, 20.996], [3.162, 9.446, 19.512], [0.041, 8.426, 19.078], [5.136, 9.689, 21.183], [2.115, 10.289, 17.189], [9.296, 2.822, 24.722], [6.854, 2.82, 24.776], [2.754, 1.068, 24.357], [6.535, 1.07, 22.958], [5.081, 2.67, 20.99], [8.001, 4.57, 24.351], [6.376, 2.837, 19.2], [1.606, 9.816, 24.782], [0.169, 2.82, 23.253], [9.258, 1.076, 22.766], [1.274, 10.263, 19.15], [4.217, 0.84, 20.499], [10.282, 4.829, 19.005], [10.255, 1.016, 18.82], [7.437, 2.3, 17.632], [2.755, 8.067, 24.359], [6.321, 4.296, 15.172], [5.15, 5.159, 16.442], [5.417, 6.32, 23.249], [6.531, 4.57, 22.96], [8.002, 8.069, 24.351], [7.983, 2.566, 20.513], [0.904, 6.59, 19.047], [4.008, 1.07, 22.772], [0.206, 9.948, 21.099], [6.855, 6.321, 24.775], [4.048, 9.822, 24.729], [9.224, 8.365, 20.667], [4.006, 8.074, 22.772], [4.063, 7.969, 20.681], [8.004, 1.07, 24.349], [1.283, 1.069, 22.968], [0.17, 9.818, 23.253], [6.664, 6.272, 17.158], [9.208, 4.434, 20.624], [5.302, 1.118, 18.9], [5.417, 2.82, 23.25], [1.74, 5.41, 17.578], [7.932, 7.405, 19.567], [0.007, 2.917, 21.137], [1.281, 4.571, 22.972], [1.608, 6.318, 24.79], [4.051, 6.32, 24.726], [10.249, 6.371, 21.026], [6.856, 9.821, 24.777], [5.086, 7.934, 18.872], [2.374, 1.355, 19.849], [9.252, 4.576, 22.767], [4.004, 4.574, 22.769], [9.296, 6.319, 24.731], [5.113, 4.34, 18.31], [1.283, 8.064, 22.97], [3.904, 8.87, 17.524], [5.417, 9.821, 23.254], [6.387, 6.325, 19.163], [4.028, 7.012, 16.496], [6.533, 8.071, 22.96], [7.692, 10.133, 17.574], [9.81, 1.7, 12.964], [2.478, 6.751, 20.201], [9.984, 9.71, 15.791], [1.709, 5.008, 13.398], [2.794, 4.058, 20.503], [3.198, 4.902, 15.688], [0.056, 3.332, 14.97], [8.743, 4.271, 16.736], [1.732, 2.586, 16.685], [7.638, 5.352, 13.187], [7.503, 4.699, 19.524], [5.422, 0.707, 14.102], [5.124, 9.815, 16.382], [1.507, 7.0, 15.19], [8.187, 10.045, 20.289]]}, "structure_after_r2SCAN": {"cell_angstrom": [10.5, 10.5, 30.0], "elements": "O O O O O Si Si O O O O O O O Si O O Si O O O Si Si Si Si O O Si O O O Si O Si O O O O O O O Si O O O Si O Si O O Si Si O O Si O Si O O Si Si O O O Si O Si O O Si O Si O O O O Hf Hf O Hf Hf O O O O O O O O Hf O O Hf Hf O Hf O Hf Hf O O O Hf O Hf Hf O Hf O Hf O O O O Hf O Hf Hf O Hf O Hf O Hf O O O O O O O O O O O O O O O Hf Hf Hf O O Ra Ra O O Ra Ra O O Ra Ra Ra O Ra O O O", "tags": "0001000011000001111000010111010011111001001001101011111011010011100111102112122122111112222121222111112112221121221212221112111222121122212121121111111111111111", "positions_angstrom": [[8.595, 2.858, 5.21], [7.49, 2.323, 7.52], [4.572, 2.184, 7.805], [6.123, 4.644, 10.709], [8.938, 7.068, 8.462], [7.246, 3.088, 6.111], [4.482, 1.883, 6.216], [7.182, 4.684, 6.394], [7.558, 3.008, 12.141], [4.842, 10.507, 9.404], [0.291, 10.341, 7.875], [3.583, 8.041, 5.758], [9.866, 8.601, 6.169], [5.073, 6.066, 6.322], [10.054, 2.414, 5.812], [10.205, 4.783, 12.036], [0.372, 7.21, 11.395], [4.751, 1.605, 9.291], [1.601, 2.743, 11.963], [5.875, 2.416, 5.532], [7.478, 7.368, 6.36], [3.532, 6.531, 6.362], [8.811, 2.454, 8.442], [3.012, 6.818, 16.352], [6.568, 6.095, 6.897], [8.335, 3.53, 9.576], [2.514, 9.788, 10.614], [3.024, 2.256, 11.562], [2.935, 6.519, 7.883], [3.504, 4.914, 9.853], [10.207, 0.818, 5.474], [3.209, 9.513, 6.346], [4.12, 3.483, 12.034], [10.244, 8.686, 11.587], [9.894, 9.334, 10.161], [3.438, 0.853, 12.309], [9.062, 1.153, 9.369], [2.65, 5.409, 5.549], [6.499, 6.269, 8.518], [3.386, 2.106, 9.998], [4.184, 0.282, 5.97], [2.167, 3.931, 6.09], [0.913, 5.509, 9.602], [8.343, 9.506, 7.987], [10.048, 2.59, 7.422], [7.726, 6.825, 9.477], [6.066, 2.176, 10.026], [9.527, 10.202, 8.884], [8.647, 5.959, 10.51], [0.786, 3.398, 5.386], [4.54, 4.752, 11.07], [2.495, 9.877, 12.413], [6.066, 7.993, 12.388], [4.381, 8.07, 10.156], [10.298, 5.769, 10.804], [2.064, 4.099, 7.724], [3.638, 9.414, 9.519], [0.777, 9.639, 12.371], [1.741, 9.798, 5.75], [7.094, 3.261, 10.641], [8.673, 8.107, 7.193], [3.147, 9.31, 7.948], [7.071, 10.419, 11.968], [4.4, 6.106, 11.976], [4.569, 7.728, 11.738], [3.262, 2.797, 5.685], [2.335, 5.307, 8.795], [7.249, 8.167, 10.222], [3.454, 8.5, 12.593], [7.299, 8.901, 11.7], [8.782, 8.442, 12.337], [0.245, 10.005, 6.285], [4.781, 3.519, 24.534], [2.37, 10.129, 14.102], [2.522, 8.299, 17.338], [2.34, 3.518, 24.594], [10.05, 1.861, 20.455], [3.489, 5.268, 24.169], [9.989, 8.767, 22.58], [1.518, 9.43, 15.723], [0.901, 7.017, 23.07], [10.03, 10.523, 24.53], [6.036, 7.111, 20.808], [3.865, 10.129, 19.307], [0.719, 9.093, 18.937], [5.838, 10.375, 21.001], [2.555, 10.77, 17.036], [10.029, 3.522, 24.533], [7.588, 3.52, 24.587], [3.488, 1.767, 24.168], [7.269, 1.77, 22.769], [5.825, 3.335, 20.857], [8.735, 5.269, 24.161], [7.133, 3.549, 19.091], [2.34, 10.516, 24.593], [0.902, 3.519, 23.064], [9.992, 1.776, 22.576], [1.964, 10.914, 19.039], [4.952, 1.535, 20.297], [10.953, 5.521, 18.778], [10.993, 1.713, 18.678], [8.261, 3.019, 17.619], [3.488, 8.766, 24.17], [6.651, 4.632, 15.195], [5.624, 5.692, 16.394], [6.151, 7.02, 23.06], [7.265, 5.27, 22.77], [8.736, 8.769, 24.162], [8.709, 3.312, 20.439], [1.621, 7.245, 18.975], [4.741, 1.77, 22.582], [0.912, 10.645, 20.932], [7.589, 7.02, 24.586], [4.782, 10.522, 24.54], [9.874, 9.069, 20.46], [4.74, 8.774, 22.583], [4.766, 8.661, 20.482], [8.738, 1.77, 24.16], [2.017, 1.769, 22.778], [0.904, 10.517, 23.063], [7.174, 6.877, 16.936], [9.936, 5.122, 20.434], [6.095, 1.805, 18.76], [6.151, 3.519, 23.061], [2.748, 5.956, 17.774], [8.562, 8.2, 19.291], [0.749, 3.611, 20.947], [2.015, 5.27, 22.783], [2.342, 7.017, 24.601], [4.784, 7.02, 24.537], [10.893, 7.057, 20.844], [7.59, 10.52, 24.588], [5.683, 8.557, 18.616], [3.121, 2.05, 19.617], [9.986, 5.275, 22.578], [4.738, 5.274, 22.58], [10.03, 7.019, 24.542], [5.784, 4.998, 18.291], [2.017, 8.764, 22.781], [4.431, 9.444, 17.272], [6.15, 10.52, 23.064], [7.058, 7.023, 18.94], [4.527, 7.597, 16.227], [7.267, 8.771, 22.771], [8.136, 10.733, 17.467], [10.052, 2.001, 13.204], [3.123, 7.498, 20.213], [10.252, 10.038, 15.758], [1.92, 5.282, 13.432], [3.592, 4.78, 20.281], [3.676, 5.401, 15.593], [0.473, 3.731, 15.029], [9.301, 5.088, 16.566], [2.108, 3.234, 16.908], [7.689, 5.587, 13.067], [8.224, 5.449, 19.378], [5.734, 1.218, 13.745], [5.59, 10.46, 16.169], [1.77, 7.286, 15.324], [8.88, 10.766, 20.176]]}, "run_times": ["melt and quench of 2 cells with the learned potential PET-MAD, 64 runs (160 atoms): 1,939 to 7,159 s each on 4 vCPUs (AMD EPYC, Intel Xeon).", "r²SCAN relaxation, 127 runs (160 atoms): 325 to 2,593 s each on 16 vCPUs (AMD EPYC, Intel Xeon).", "HSE06 single point, 4 runs (160 atoms): 514 to 801 s each on 16 vCPUs (AMD EPYC, Intel Xeon)."]}